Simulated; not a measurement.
{"formula": "Mg2AgZn3", "space_group": "R-3m", "property": "plasma frequency and Fermi velocity", "method": {"name": "r²SCAN", "program": "The DFT code and BoltzTraP2 26.3.1", "known_error": "In our tests on 28 metals, its plasma frequencies missed the measured ones by 13% in the median and were mostly too high, most of all in the magnets Fe and FeSn, at 1.7 and 2.6 times the measured."}, "notes": ["BoltzTraP2 interpolated the bands from 580 irreducible k-points. The sums over the Fermi surface are at 300 K, without spin–orbit coupling. The plasma frequency is Drude's, unscreened. All electrons are taken to have one mean free path λ, which isn't calculated. Correlations that make electrons heavier are left out."], "values": {"plasma_frequency_eV": 6.47, "rms_fermi_velocity_1e5_m_per_s": 10.6, "resistivity_times_mean_free_path_1e-16_ohm_m2": 13.2, "lowest_plasma_frequency_eV": 6.33, "highest_plasma_frequency_eV": 6.54, "resistivity_times_mean_free_path_along_best_axis_1e-16_ohm_m2": 12.9, "resistivity_times_mean_free_path_along_worst_axis_1e-16_ohm_m2": 13.7}, "structure": {"cell": {"a": 5.155, "c": 13.032}, "sites": [["Mg", "6c", 0, 0, 0.3757], ["Ag", "3a", 0, 0, 0], ["Zn", "9d", 0.5, 0, 0.5]], "relaxed_in": "r²SCAN", "starting_structure": "a calculated one from the Alexandria database"}, "ground_state": {"method": "r²SCAN", "program": "dft", "energy_above_hull_meV_per_atom": 0, "magnetic_order": "none"}, "notes_on_the_results": {"notes": ["The plasma frequency is 6.54 eV in the ab plane and 6.33 along c, with a root mean square of 6.47. On their own k-mesh, these sums have 0.24 states per eV and atom at the Fermi level.", "The resistivity times λ is 12.9 × 10⁻¹⁶ Ω m² in the ab plane and 13.7 along c, with a harmonic mean of 13.2."]}, "run_times": {"this_property": ["r²SCAN single point with band energies, 4 runs (6 atoms, 432 k-points): from 10 s (bands at 85 k-points) to 24 s (bands at 320 k-points) on 4 vCPUs (AMD EPYC), summing to 67 s.", "r²SCAN single point with band energies (6 atoms, 432 k-points, bands at 580 k-points): 6 s on 16 vCPUs (AMD EPYC).", "BoltzTraP2, band interpolation and Boltzmann transport, 3 runs (6 atoms, 3 bands): from 7 s (85 irreducible k-points) to 9 s (231 irreducible k-points) on 4 vCPUs (AMD EPYC), summing to 23 s.", "Together these used 7.6 vCPU-minutes."]}}